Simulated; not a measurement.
{"material": "amorphous Si₅Te₇₇Se₁₈", "family": "selector and phase-change alloys", "design": {"base": "Te", "second": "Si", "second_percent": 5, "third": "Se", "third_percent": 18, "fourth": null, "fourth_percent": 0}, "nominal_atomic_percent": {"Se": 18.0, "Si": 5.0, "Te": 77.0}, "method": "One cell of this glass. A learned potential (a NEP) made a melt of about 100 atoms at 1400 K. The DFT code then cooled it on r²SCAN+rVV10's own forces, from 1200 to 300 K at 14 K/ps under 0.3 GPa, at Γ, with large-core PAW datasets, a cutoff of 300 eV, a smearing of 0.15 eV, steps of 7 fs and a loose convergence of the electrons. It then relaxed the atoms and the volume at 0 K, with its usual datasets. One cell's values scatter about the glass's. The load was chosen to bring six trial glasses near their measured densities when a learned potential cooled them. So fast a quench leaves more disorder than a real glass has, and the composition may really crystallise or unmix. The DFT code calculated the cells in r²SCAN+rVV10 at Γ, without spin. A cell counts as relaxed if no force is over 0.15 eV/Å. A learned potential proposes how the ions follow a strain or a field, and directions in which it slides are pinned. That can leave one cell's modulus a fifth too high. The moduli are Voigt's averages, an upper bound. Neighbours are counted within 0.4 Å of the sum of their covalent radii but not across four-membered rings, and their means are over the atoms. The mean bond length averages each kind of bond's median. The formation energy is from the elements' crystals, in the same build and at the same cutoff but on their own k-meshes, with no correction. The electrons' responses are plain r²SCAN's. ε∞ and the Born charges are by perturbation theory, on a shifted 2×2×2 mesh. The spectrum is the DFT code's, of independent electrons on a 2×2×2 mesh, with the empty bands raised by HSE06's shift. Tauc's line is fitted where α is 100,000 to 400,000 per cm. The index is at 1550 nm, from that spectrum alone. The index leaves out the defects' absorption, below the Tauc gap or under 0.25 eV in r²SCAN. From that cut up to the foot of the range of Tauc's fit, or to 0.2 eV above the cut if that is higher, ε₂ is capped by a curve of Tauc's form, (1 − cut/E)², which is scaled to meet the spectrum there, so that ε₂ falls to zero with no step. That shape is a choice. The cut, and the share of ε₂ that the cap keeps, are the whole glass's. A nearly gapless cell's index can be a fifth from the others'. In plain r²SCAN this cell's gap is 0.65 eV at Γ, but 0.56 eV on the spectrum's mesh, so a gap at Γ overstates its band gap.", "check_against_measurements": "None of these values has been checked against measurements.", "atoms_in_the_cell": {"Se": 18, "Si": 5, "Te": 77}, "density_g_per_cm3": 5.301, "youngs_modulus_gpa": null, "mean_coordination": 2.22, "mean_bond_length_angstrom": 2.693, "formation_energy_ev_per_atom": 0.061, "static_dielectric_constant": 27.456, "refractive_index": 3.952, "tauc_gap_ev": 0.877, "bulk_modulus_gpa": null, "shear_modulus_gpa": null, "electronic_dielectric_constant": 14.258, "hse06_gap_between_levels_at_gamma_ev": 0.959, "failures": [], "structure_relaxed_by_dft": {"cubic_cell_side_angstrom": 15.28, "positions_angstrom": {"Se": [[11.129, 13.508, 12.237], [12.649, 13.268, 4.539], [9.312, 13.406, 2.529], [0.313, 9.788, 1.423], [1.664, 9.773, 12.064], [13.405, 2.877, 0.458], [13.277, 0.122, 9.812], [1.762, 3.549, 0.838], [4.246, 3.135, 6.712], [9.598, 0.253, 9.276], [5.923, 13.434, 14.908], [14.06, 10.486, 8.83], [5.107, 11.901, 2.89], [9.278, 9.416, 14.37], [9.553, 14.432, 6.09], [4.38, 12.885, 6.216], [4.13, 7.892, 9.847], [12.067, 14.933, 0.154]], "Si": [[3.652, 9.788, 10.9], [0.173, 2.006, 0.983], [12.658, 1.121, 1.769], [10.429, 13.035, 4.488], [11.444, 1.374, 10.033]], "Te": [[14.438, 2.939, 12.105], [11.947, 11.885, 8.335], [6.997, 0.652, 12.201], [0.827, 1.608, 7.26], [9.242, 3.656, 7.46], [5.461, 10.404, 12.652], [9.796, 4.176, 12.248], [11.677, 2.011, 5.473], [4.368, 1.608, 0.953], [2.091, 13.94, 5.55], [5.735, 14.834, 7.082], [6.736, 0.14, 1.042], [9.121, 4.931, 3.17], [10.531, 8.911, 8.176], [13.655, 9.691, 3.132], [2.911, 6.527, 1.611], [6.233, 9.13, 7.15], [6.43, 11.18, 0.836], [11.872, 7.971, 2.016], [5.334, 4.164, 11.519], [11.471, 6.191, 5.882], [14.466, 14.446, 13.322], [15.077, 3.975, 8.333], [1.897, 0.292, 9.38], [3.735, 8.808, 2.947], [0.919, 13.429, 11.2], [9.782, 9.821, 1.617], [0.514, 7.665, 4.845], [6.345, 4.404, 6.0], [12.469, 11.381, 11.71], [2.775, 3.397, 4.623], [2.447, 6.315, 6.324], [3.408, 13.628, 12.311], [1.197, 7.392, 10.304], [2.149, 4.711, 9.511], [7.283, 10.892, 5.319], [0.32, 11.951, 7.111], [0.445, 5.801, 2.771], [11.13, 12.43, 0.944], [8.934, 12.897, 13.341], [13.203, 4.256, 4.924], [3.095, 12.988, 1.579], [8.365, 6.975, 14.64], [7.906, 7.384, 3.758], [1.307, 0.255, 14.73], [4.859, 7.757, 13.731], [7.156, 13.305, 11.206], [7.949, 2.132, 9.772], [4.955, 6.951, 4.971], [3.376, 0.872, 3.466], [6.353, 7.766, 1.348], [13.88, 5.561, 12.933], [2.419, 10.201, 7.311], [7.427, 3.812, 15.029], [4.876, 4.522, 14.203], [2.184, 8.202, 14.359], [11.675, 3.632, 8.852], [7.748, 10.599, 9.175], [7.684, 8.896, 11.304], [10.048, 10.53, 4.995], [9.948, 7.002, 10.131], [4.345, 1.437, 11.706], [11.095, 1.768, 12.542], [15.164, 11.911, 15.167], [11.245, 5.767, 14.032], [6.799, 3.568, 2.489], [3.537, 11.77, 9.363], [7.869, 5.83, 8.586], [13.696, 6.787, 10.298], [12.993, 10.406, 14.213], [1.777, 3.646, 12.168], [14.76, 0.852, 3.155], [10.517, 1.726, 3.0], [7.411, 0.135, 5.021], [13.097, 8.05, 7.342], [1.381, 12.149, 3.55], [12.865, 14.262, 7.206]]}}, "notes_on_the_results": {"why_null": "Values of youngs_modulus_gpa, bulk_modulus_gpa and shear_modulus_gpa that aren't known to be sound are left out."}, "run_times": ["melt and quench on a learned NEP in LAMMPS, and an anneal on PET-MAD-S 1.6, of which only 4 hot melts are used here, 6 runs (100 atoms): 931 to 2,088 s each on 4 vCPUs (AMD EPYC).", "r²SCAN+rVV10 dynamics in the DFT code, for one of a quench's four stages, 16 runs (100 atoms): 284 to 394 s each on one H100.", "r²SCAN+rVV10 relaxation, 4 runs (100 atoms): 229 to 335 s each on 8 vCPUs (Intel Xeon).", "r²SCAN optical spectrum and HSE06 levels in the DFT code, 4 runs (100 atoms): 173 to 464 s each on 16 vCPUs (AMD EPYC, Intel Xeon).", "r²SCAN+rVV10 elastic constants in the DFT code, with the ions' moves proposed by the learned potential PET-MAD-S 1.6, 4 runs (100 atoms): 348 to 562 s each on 16 vCPUs (AMD EPYC, Intel Xeon).", "r²SCAN response to a field in the DFT code, 3 runs (100 atoms): 26 to 36 s each on one H100.", "r²SCAN+rVV10 force constants in the DFT code, along moves proposed by the learned potential PET-MAD-S 1.6, 3 runs (100 atoms): 179 to 229 s each on 16 vCPUs (AMD EPYC, Intel Xeon)."]}